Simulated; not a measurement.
{"formula": "Mg6RuO8", "space_group": "Fm-3m", "property": "relaxed structure and formation energy", "method": {"name": "r²SCAN", "program": "dft", "known_error": "On oxides and halides in our tests, it missed measured formation enthalpies by 0.07 eV per atom and volumes by 1% on average. Its competing phases and elements may have used any of our builds. Put on one zero, their energies agreed within 0.13 meV per atom in nine of ten, but about one magnetic run in fifty ended in another state."}, "notes": ["A learned potential took the relaxation's first steps, and DFT finished it. No distortion of lower symmetry was looked for, except any that an order of spins or orbitals brings, so the crystal may be unstable against one.", "The hull is built from a list of measured and predicted phases of these elements, in the same method. Most of those were relaxed by a learned potential and then loosely by DFT, which in a few left the potential's cell as it was.", "In our tests the cohesive energies of 22 transition metals missed by 0.4 eV per atom on average, and a compound carries its elements' errors in proportion.", "A label such as O1 counts that element's sites, in the structure's order.", "The formation energy is relative to hcp Mg, hcp Ru and O₂ molecules.", "Our list of phases has no other structure of this formula, so none was compared.", "Its gap is called direct or indirect in the zone of the magnetic cell, which is twice as large as the crystal's primitive cell and folds its bands.", "The calculation leaves out spin–orbit coupling, which is strong on Ru, and can change or remove the moments, and with them the order and any gap.", "r²SCAN can choose the wrong magnetic order, or give one to a crystal that really has none."], "caution": "Some of these results are doubtful; see the notes after them.", "structure": {"cell": {"a": 8.447}, "sites": [["Mg", "24d", 0, 0.25, 0.25], ["Ru", "4a", 0, 0, 0], ["O", "8c", 0.25, 0.25, 0.25], ["O", "24e", 0.2369, 0, 0]], "relaxed_in": "r²SCAN", "before_relaxation": {"source": "a calculated one, made by putting other elements into a structure from the Materials Project or the Crystallography Open Database and relaxing it with the learned potential PET-OMat", "space_group": "Fm-3m", "cell": {"a": 8.54}, "sites": [["Mg", "24d", 0, 0.25, 0.25], ["Ru", "4a", 0, 0, 0], ["O", "8c", 0.25, 0.25, 0.25], ["O", "24e", 0.2361, 0, 0]]}}, "values": {"formation_energy_eV_per_atom": -2.579, "energy_above_hull_meV_per_atom": 38, "cohesive_energy_eV_per_atom": 5.2, "band_gap_eV": 0.41, "gap_is_direct": false, "least_direct_gap_eV": 0.44, "density_g_per_cm3": 4.13, "volume_Å3_per_atom": 10.04, "magnetic_order": "antiferromagnetic", "kind_of_order_is_decided_in_this_method": true, "net_moment_μB_per_formula_unit": 0.0, "dimensions_of_bonding": 3, "is_polar": false, "nearest_neighbours_Å": {"Ru–O": 2.0, "Mg–O": 2.11}, "neighbours": {"Mg": "6 O at 2.11 Å [MgO₆ octahedron, angles 84 to 96°]", "Ru": "6 O at 2.00 Å [RuO₆ octahedron]", "O1": "6 Mg at 2.11 Å", "O2": "1 Ru at 2.00 Å and 4 Mg at 2.11 Å"}, "shortest_distances_of_other_pairs_Å": {"Mg–Mg": 2.99, "Mg–Ru": 2.99}, "lowest_mixture_of_other_formulas": [{"formula": "MgO", "space_group": "Fm-3m", "share_of_atoms": 0.8, "formation_energy_eV_per_atom": -2.973, "structure_is_from": "the Materials Project"}, {"formula": "RuO2", "space_group": "P4_2/mnm", "share_of_atoms": 0.2, "formation_energy_eV_per_atom": -1.193, "structure_is_from": "the Materials Project"}], "energy_above_that_mixture_meV_per_atom": 38}, "notes_on_the_results": {"notes": ["Through its 6 O, Mg shares edges with 8 Mg and 2 Ru, and corners with 6 Mg (Mg–O–Mg 174 to 180°). Through its 6 O, Ru shares edges with 12 Mg.", "In its magnetic order, a distortion strains the crystal by up to 0.7% and shifts atoms by up to 0.03 Å, which is averaged out in the structure that is given. Before that averaging, Ru has 6 O (2 at 1.96 and 4 at 2.02 Å).", "Without a U, the gap in r²SCAN of a compound with moments on an open d shell can be several times too narrow."]}, "run_times": {"relaxation_and_ground_state": ["The learned potential PET-MAD, first guess at the structure, which DFT may not use (15 atoms): 12 s on 4 vCPUs (AMD EPYC).", "r²SCAN single point, 5 runs (15 atoms, spin-polarised): from 7 s (6×6×6 k-mesh, light settings) to 11 s (4×4×4 k-mesh) on 4 vCPUs (AMD EPYC), summing to 42 s.", "r²SCAN single point, 2 runs (spin-polarised): 7 s (30 atoms, 108 k-points, light settings) and 9 s (15 atoms, 9×9×9 k-mesh) on 16 vCPUs (AMD EPYC).", "r²SCAN relaxation (15 atoms, 7×7×7 k-mesh, spin-polarised, 4 steps): 21 s on 16 vCPUs (AMD EPYC).", "r²SCAN single point, 3 runs (15 atoms, light settings): from 5 s (6×6×6 k-mesh) to 9 s (5×5×5 k-mesh, spin-polarised) on 4 vCPUs (AMD EPYC), summing to 21 s.", "r²SCAN single point, 4 runs (30 atoms, spin-polarised): from 6 s (108 k-points, light settings) to 11 s (150 k-points) on 16 vCPUs (AMD EPYC), summing to 35 s.", "r²SCAN relaxation, 3 runs (spin-polarised): from 8 s (15 atoms, 7×7×7 k-mesh, 2 steps) to 16 s (30 atoms, 64 k-points, 5 steps) on 16 vCPUs (AMD EPYC), summing to 34 s.", "r²SCAN single point with band energies, 2 runs (30 atoms, 150 k-points, spin-polarised): 15 s (bands at 29 k-points) and 25 s (bands at 68 k-points) on 16 vCPUs (AMD EPYC).", "Together these used 44 vCPU-minutes."]}}